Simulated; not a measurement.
{"formula": "La3Pt7Ga4", "space_group": "C2/m", "property": "optical response and colour of a metal", "method": {"name": "r²SCAN", "program": "dft", "known_error": "In our tests on 21 metals, its reflectance near 633 nm missed the measured one by 4 percentage points in the median, but by 19 to 28 in copper, TiN and AuAl₂, and in an earlier test by 38 in VN."}, "notes": ["The spectrum is that of independent particles, without local fields or spin–orbit coupling. The free electrons' damping isn't calculated, but taken as 0.1 eV. The transitions between bands are smeared by 0.1 eV, and their lifetimes, which would smooth peaks and dips, are left out.", "A reflectance is a flat surface's at normal incidence, and the colour is that of its mirror reflection in daylight. They and ε are means over polarisations. The film is free-standing and has that mean ε, and the sunlight is AM1.5G. The sphere is far smaller than the wavelength, and a value for a range is a mean over photon energy.", "r²SCAN misplaces the f levels of La, so the transitions from or to them are unreliable.", "The lowest plasmon is taken as the first energy at which ε₁ rises through zero with an ε₂ under 2, or under 5 if that zero is sharp. The strongest peak of energy loss can lie far higher. Over 8 eV ε₁ often grazes zero, so the plasmon can be many eV wide, and another zero could have counted. Its energy hasn't been tested against measurement."], "structure": {"cell": {"a": 16.316, "b": 4.262, "c": 9.573, "beta": 125.78}, "sites": [["La", "2a", 0, 0, 0], ["La", "4i", 0.3284, 0, 0.318], ["Pt", "2c", 0, 0, 0.5], ["Pt", "4i", 0.1243, 0, 0.8607], ["Pt", "4i", 0.3098, 0, 0.6913], ["Pt", "4i", 0.4866, 0, 0.7156], ["Ga", "4i", 0.131, 0, 0.4028], ["Ga", "4i", 0.3204, 0, 0.9684]], "relaxed_in": "r²SCAN", "starting_structure": "a calculated one from the Alexandria database"}, "values": {"unscreened_plasma_energy_of_free_electrons_eV": 3.5, "least_unscreened_plasma_energy_over_polarisations_eV": 2.65, "polarisation_of_plasmon_and_onset": "in the direction in which the crystal conducts best", "lowest_plasmon_eV": 13.26, "interband_onset_eV": null, "reflectance_percent": {"450 nm": 51, "550 nm": 51, "633 nm": 51, "650 nm": 51}, "permittivity_at_633_nm": {"ε1": 1.1, "ε2": 19}, "interband_ε2": {"0.5 eV": 66, "0.75 eV": 48, "1 eV": 33, "1.25 eV": 28, "1.5 eV": 23, "2 eV": 18, "3 eV": 14, "5 eV": 7.6}, "colour_CIELAB": {"L*": 77, "a*": 0, "b*": 1, "C*": 1}, "sunlight_absorbed_by_an_opaque_piece_percent": 43, "daylight_through_a_10_nm_film_percent": 25, "width_of_hyperbolic_range_eV": 0.0, "absorption_of_a_small_sphere_in_water_um2_per_um3": {"400 to 700 nm": 15, "700 to 1350 nm": 5.7}, "mean_interband_ε2_from_800_to_2500_nm": 38}, "ground_state": {"method": "r²SCAN", "program": "dft", "energy_above_hull_meV_per_atom": 26, "magnetic_order": "none"}, "notes_on_the_results": {"notes": ["The free electrons' plasma energy is 3.50 eV (4.2 along b, 3.5 at 62° from a and 2.6 at 27° from c). The plasmon is given for light polarised in the direction in which the crystal conducts best. That polarisation's ε₁ first rises through zero at 1.54 eV, but with an ε₂ of 24 that is too damped to count as a plasmon. The lowest zero that is sharp, or has little loss, is the plasmon at 13.26 eV.", "For light polarised in the direction in which the crystal conducts best, the ε₂ of the transitions between bands is already over 1 at 0.3 eV, the lowest energy that is looked at, so no onset is given. A clear window, in which it stays under 1 just above the plasmon, is looked for only where the plasmon lies under 5 eV.", "At 633 nm, by axis, ε is −0.99 + 22i along b, 1.3 + 18i at 19° from c and 3.0 + 16i at 54° from a. Depending on the polarisation, the reflectance runs from 47 to 56%, a contrast of 9 points.", "The absorption of a small sphere of it in water has no strong, clear peak between 0.5 and 5 eV, but rises to 63 μm² per μm³ by 5 eV. The sphere's plasmon needs ε₁ near −3.5 and a small ε₂.", "From 1.75 eV to 3.25 eV, ε₁ is negative for one polarisation and positive for another, and that is the widest of several such stretches. But to count as hyperbolic it has to be larger in size than ε₂ in both, and no such range is 0.05 eV wide. Within that stretch it comes nearest at 2.67 eV, where ε is −3.4 + 18i along b and 3.0 + 16i at 48° from a."]}, "run_times": {"this_property": ["r²SCAN single point with independent-particle optics (14 atoms, 240 k-points, 120-point k-mesh for the optics, 256 bands, k·p interpolation between the k-points): 2.0 min on 16 vCPUs (AMD EPYC)."]}}